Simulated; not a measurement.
{"step": "Ta(CH3OH)(CH3O)3(NH2)* → Ta(CH3O)3(NH2)* + CH3OH*", "face": "ε-TaN(10-11)", "about": "Part of a network of reactions for the thermal atomic layer deposition of TaN on itself. The slab was cut from the crystal at rev-vdW-DF2's lattice (a = 5.210, c = 2.913 Å), and is 9.2 Å thick, with its lowest 58% of atoms held and N outermost. In rev-vdW-DF2 it had the lowest surface energy of 12 endings with the film's own formula, of 4 low-index faces that aren't polar, each in its smallest cell. In rev-vdW-DF2's tests of this slab with Cl, CO and an adatom, a finer k-mesh than the energies' moved an energy of adsorption by up to 0.02 eV (0.7%), a wider cell (where the site was the same) by 0.006 eV (0.3%), and more held layers by 0.03 eV (1.1%), where the percentages are of those energies' mean size. Vibrations are taken on a rigid slab, so by the reduced mass the stretch of a bond to one of its N, other than H's, can be a quarter or more too low. The film is taken to be this form of the crystal, though it may grow in another, or be amorphous.", "method": "Plane-wave PAW DFT in our DFT code. rev-vdW-DF2 made the structures and vibrations, from starts that learned potentials proposed, and r²SCAN+rVV10, optB88-vdW and RPBE are single points on those structures. optB88-vdW is close kin to rev-vdW-DF2, so their agreement shows little, and RPBE has no dispersion, so it binds large fragments too weakly. A star marks what is adsorbed. Each fragment is alone in its cell on a clean face, where a film that grows is crowded and rough. Energies are electronic, with no zero-point energy unless they say so. The slab is Ta84N84, with its lowest 98 atoms held, in a cell of 1.96 nm² by 27.5 Å, with a dipole correction. Its k-mesh is 2×2 shifted for structures and 2×2 shifted for energies, which are extrapolated from a Gaussian smearing of 0.2 eV. Each energy had a search for lower electronic states. rev-vdW-DF2's also tested for a magnet, and the other methods have spin only where it found one. Wavenumbers are with the slab held still, so by the reduced mass the stretch of a bond to one of its atoms is too low, by up to about half where that atom is much the lighter. Reactants and products are each at their lowest found, and apart, from runs that aren't among those timed here. Atoms count as bonded within 1.22 times the sum of their covalent radii plus 0.1 Å, and hollows of different stacking aren't told apart.", "search": "The learned potential PET-MAD began 18 scans and 40 guesses with the bonds half made, and refined the lowest, which it also tried at 24 other places. Another learned potential climbed from 32 copies of the lowest tops. DFT tried 4 of the lowest paths, and a lower one may exist. Moves between sites and conformers are taken to be faster than the step. One calculator jumped between all these structures, which is the likely cause of any warning on its trajectory's energy.", "known_errors": ["Against 15 barriers of small molecules on Ru, Rh, Ir and NiAl, derived from measurements (three are those of functionals that match molecular beams, one of them RPBE), the mean absolute error was 0.41 eV (46% of the mean size) in rev-vdW-DF2, 0.50 (55%) in r²SCAN+rVV10, 0.35 (39%) in optB88-vdW and 0.16 (18%) in RPBE. On average rev-vdW-DF2 put the 7 from the gas 0.56 eV (77%) too low, the 5 splittings on the surface 0.29 eV (31%) too low and the 3 recombinations 0.28 eV (22%) too high. In rev-vdW-DF2, 29 differences between them of over 0.2 eV (0.87 on average) were 58% off, and 86% had the right sign. So rev-vdW-DF2 missed our pass mark (0.2 eV and 25%, with differences under 50% off and 85% right in sign). RPBE met it. Trends between faces are barely tested. No measured case had a halogen, a precursor or a large ligand, or was on Mo or a silicide.", "In all 26 whole reactions that were checked against tabulated enthalpies (of metal halides, carbonyls and RuO₄), all four methods put the way from the gaseous precursor to the film too far uphill, by a mean 1.6 to 1.9 eV a molecule (47% to 57% of the mean size). Their spread doesn't show this error, and how it's shared among the steps is unknown.", "A random 162 steps were searched again on PET-MAD alone, about three times as hard and from another seed. In rev-vdW-DF2 its top was over 0.1 eV lower (about 14% of a typical barrier) in 24, and that much higher in 11. Only 10 of the lower ones were converged saddles that lead to the products, and those were at most 0.5 eV lower.", "As a test of the program alone, VASP made r²SCAN+rVV10 single points on the same structures for 1099 steps of smaller fragments without spin. Its barriers differed from our DFT code's by a mean 0.004 eV (0.6% of their mean size), and by at most 0.03."], "outcome": "The top is a saddle that was converged on DFT's forces, with a negative curvature along its mode. DFT relaxations from its two sides gave the structures before and after it. Those could stop at 0.05 eV/Å, so either may be a shelf and no true minimum.", "top_above_the_reactants_eV": {"rev-vdW-DF2": 0.44, "r²SCAN+rVV10": 0.45, "optB88-vdW": 0.42, "RPBE": 0.31, "range": "0.14 eV, 35% of their mean size (0.03 eV without RPBE)"}, "reaction_energy_eV": {"rev-vdW-DF2": -0.86, "r²SCAN+rVV10": -0.9, "optB88-vdW": -0.87, "RPBE": -0.97, "range": "0.11 eV, 12% of their mean size (0.04 eV without RPBE)", "signs": "agree"}, "rates": {"about": "By transition-state theory, at kT/h over the highest in free energy of the top and the two sides, with no tunnelling, diffusion or count of equivalent paths. Where two fragments meet, a constant is per site, and is to be multiplied by both coverages. The adsorbate's atoms vibrate harmonically on a rigid slab, with imaginary modes and those under 50 cm⁻¹ raised to that, which understates the entropy of what is loosely bound.", "°C": [200, 300, 400], "forward": {"rev-vdW-DF2_zero_point_change_to_the_top_eV": -0.04, "rev-vdW-DF2_prefactor_over_the_top_at_300_°C_per_s": "2.6e+13", "log10_rate_constant_per_s": {"rev-vdW-DF2": [9.1, 9.9, 10.5], "r²SCAN+rVV10": [9.0, 9.8, 10.4], "optB88-vdW": [9.3, 10.1, 10.6], "RPBE": [10.4, 11.0, 11.4], "range": [1.4, 1.2, 1.0], "range_without_RPBE": [0.3, 0.3, 0.2]}}, "backward": {"rev-vdW-DF2_zero_point_change_to_the_top_eV": -0.01, "rev-vdW-DF2_prefactor_over_the_top_at_300_°C_per_s": "2.0e+12", "log10_rate_constant_per_s": {"rev-vdW-DF2": [-1.5, 0.9, 2.6], "r²SCAN+rVV10": [-2.0, 0.5, 2.3], "optB88-vdW": [-1.4, 1.0, 2.7], "RPBE": [-1.3, 1.1, 2.7], "range": [0.7, 0.6, 0.4], "range_without_RPBE": [0.6, 0.5, 0.4]}}}, "in_rev-vdW-DF2": {"apart": {"Ta(CH3OH)(CH3O)3(NH2)*": "Ta to 1 N and 4 Ta; O to 1 Ta (×2); N to 1 Ta", "Ta(CH3O)3(NH2)*": "Ta to 1 N and 4 Ta; O to 1 Ta (×2); N to 1 Ta", "CH3OH*": "O to 1 Ta"}, "along_the_path": {"before": {"eV_against_the_top_on_the_structures_mesh": -0.15, "parting_Ta1–O6_Å": 2.3, "bonded": "Ta to 1 N and 4 Ta; O to 1 Ta (×2); N to 1 Ta"}, "top": {"eV_against_the_top_on_the_structures_mesh": 0.0, "parting_Ta1–O6_Å": 2.79, "bonded": "Ta to 1 N and 4 Ta; O to 1 Ta (×2); N to 1 Ta"}, "after": {"eV_against_the_top_on_the_structures_mesh": -0.4, "parting_Ta1–O6_Å": 4.05, "bonded": "Ta to 1 N and 4 Ta; O to 1 Ta (×3); N to 1 Ta"}}, "at_the_top": {"bonds_to_the_slab_Å": {"Ta1–N(s)": [2.15], "Ta1–Ta(s)": [2.87, 3.04, 3.27, 3.37], "O17–Ta(s)": [2.15], "O22–Ta(s)": [2.08], "N23–Ta(s)": [2.17]}, "own_bonds_Å": {"C2–O6": 1.44, "Ta1–O12": 1.93, "C8–O12": 1.41, "Ta1–O17": 2.07, "C13–O17": 1.43, "Ta1–O22": 2.16, "C18–O22": 1.44, "Ta1–N23": 2.19}, "bader_charge_e": -0.3, "bader_charges_e": {"Ta1": 2.08, "C2": 0.46, "O6": -1.09, "C8": 0.53, "O12": -1.12, "C13": 0.47, "O17": -1.16, "C18": 0.46, "O22": -1.18, "N23": -1.24}, "work_function_eV": {"clean": 4.27, "with_it": 3.23}, "d_band_centre_of_the_bonded_atoms_when_clean_eV": 0.9, "largest_move_of_a_slab_atom_Å": 0.25, "wavenumbers_cm-1": "79i 37 39 70 80 92 96 115 122 128 145 147 163 176 179 186 202 207 212 220 256 271 304 313 332 402 441 463 479 490 501 637 704 780 978 986 993 1032 1074 1123 1124 1128 1129 1133 1142 1154 1287 1398 1400 1411 1418 1421 1427 1439 1440 1441 1442 1449 1459 1502 2891 2897 2905 2921 2951 2967 2974 2975 2998 3001 3006 3006 3362 3457 3569", "structure_Å": "Ta1 0.00 0.00 1.40; C2 1.55 3.20 2.51; H3 1.45 2.81 3.54; H4 1.60 4.30 2.51; H5 2.48 2.78 2.08; O6 0.49 2.73 1.67; H7 -0.38 3.09 1.96; C8 1.14 -0.16 4.36; H9 1.13 -1.26 4.35; H10 2.19 0.18 4.41; H11 0.62 0.19 5.27; O12 0.52 0.38 3.22; C13 -1.99 -2.23 2.43; H14 -3.08 -2.23 2.44; H15 -1.60 -1.85 3.39; H16 -1.64 -3.27 2.27; O17 -1.53 -1.39 1.37; C18 -2.85 0.98 2.48; H19 -3.40 1.93 2.59; H20 -3.54 0.18 2.16; H21 -2.38 0.72 3.44; O22 -1.82 1.16 1.48; N23 1.00 -1.93 1.63; H24 0.48 -2.72 2.01; H25 1.91 -1.88 2.10; Ta(s) 0.47 0.86 -1.30; Ta(s) -1.92 -1.56 -0.74; Ta(s) -2.13 1.82 -0.47; Ta(s) 1.38 -1.92 -0.51; N(s) 1.77 0.07 0.18"}}, "notes": ["Whatever has over nine atoms other than H is in a wider cell than the rest. Each energy is taken against its own cell's clean slab."], "run_times": ["a search for a fragment's poses with the learned potential PET-MAD (193 atoms): 3,057 s on 16 vCPUs (AMD EPYC).", "a search for a step's saddles with the learned potential PET-MAD (193 atoms): 4,385 s on 16 vCPUs (Intel Xeon).", "rev-vdW-DF2 search for a saddle and its ends in our DFT code, with the learned potential PET-MAD choosing the steps, 2 runs (193 atoms): 6,572 to 14,782 s each on 16 vCPUs (AMD EPYC, Intel Xeon).", "rev-vdW-DF2 relaxation of a slab in our DFT code (168 atoms): 202 s on 16 vCPUs (Intel Xeon).", "a run of our DFT code that needed more memory, 2 runs (168 to 193 atoms): 312 to 1,157 s each on 16 vCPUs (AMD EPYC, Intel Xeon).", "rev-vdW-DF2 single point on a slab in our DFT code, with a search for lower electronic states, 2 runs (168 to 193 atoms): 890 to 1,757 s each on 32 vCPUs (AMD EPYC, Intel Xeon).", "r²SCAN+rVV10 single point on a slab in our DFT code, with a search for lower electronic states, 2 runs (168 to 193 atoms): 760 to 1,000 s each on 16 vCPUs (AMD EPYC, Intel Xeon).", "optB88-vdW single point on a slab in our DFT code, with a search for lower electronic states, 2 runs (168 to 193 atoms): 210 to 496 s each on 16 vCPUs (AMD EPYC, Intel Xeon).", "RPBE single point on a slab in our DFT code, with a search for lower electronic states, 2 runs (168 to 193 atoms): 161 to 431 s each on 16 vCPUs (AMD EPYC, Intel Xeon).", "rev-vdW-DF2 single point on a slab in our DFT code, with a search for lower electronic states (168 atoms): 192 s on 16 vCPUs (AMD EPYC).", "searches for saddles and their ends with a learned potential, and not DFT (193 atoms): 58 s on one shared H100.", "rev-vdW-DF2 force constants of an adsorbate by finite differences in our DFT code, 5 runs (193 atoms): 3,319 to 11,158 s each on 16 vCPUs (AMD EPYC, Intel Xeon)."]}